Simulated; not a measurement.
{"formula": "NaI", "space_group": "Fm-3m", "property": "the optical frequencies, with the atoms that move in each", "method": {"name": "lattice dynamics at Γ, starting from the crystal as relaxed in r²SCAN+rVV10", "program": "our DFT code", "run_in": "r²SCAN+rVV10", "as_run": ["Our DFT code calculated the vibrations at Γ from displacements in r²SCAN+rVV10, for the relaxed crystal."], "in_general": "The harmonic frequencies at the zone centre of the primitive cell are calculated in the ground state's own method and magnetic order, for a metal or an insulator. They leave out the longitudinal shift, anharmonicity and the rest of the zone, so they can't show that a crystal is stable. Against 15 or more crystals' measurements, r²SCAN's and HSE06's highest frequency was typically 2 or 3% off, more if soft. Our DFT code gives the force constants, or VASP the forces on displaced atoms, from which our own scripts take them. The scripts impose the crystal's symmetry and the acoustic sum rule, and find the modes."}, "notes": ["Our DFT code calculated the vibrations at Γ from displacements in r²SCAN+rVV10, for the relaxed crystal."], "structure": {"cell": {"a": 6.397}, "sites": [["Na", "4a", 0, 0, 0], ["I", "4b", 0.5, 0.5, 0.5]], "relaxed_in": "r²SCAN+rVV10", "starting_structure": "a measured one from the Crystallography Open Database"}, "values": {"lowest_optical_vibration_at_Γ_in_cm⁻¹": 126, "highest_vibration_at_Γ_without_the_longitudinal_shift_in_cm⁻¹": 126}, "notes_on_the_results": {"notes": ["Optical vibrations at Γ in cm⁻¹: 126 (×3). Its kinetic energy is 85% Na and 15% I. In a polar crystal these are the transverse frequencies.", "Each element's frequency in cm⁻¹, if one of its atoms moved in every primitive cell, all in step, with the other atoms held, as a root mean square over sites and directions: Na 116 and I 49. The root mean square of all the frequencies at Γ, with the three acoustic ones as zero, is 89 cm⁻¹."]}, "run_times": {"this_calculation": ["Our DFT code, r²SCAN+rVV10 finite-difference Γ-point phonons with their ground state (2 atoms, 5×5×5 k-mesh): 31 s on 4 vCPUs (Intel Xeon)."]}}